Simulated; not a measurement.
{"formula": "Eu(NH3)(BH4)2", "space_group": "Pnma", "property": "band gap", "method": {"name": "HSE06, without phonons or spin–orbit coupling", "program": "our DFT code", "known_error": "In our tests on three rock-salt chalcogenides of divalent europium, HSE06's gap was 1 to 1.5 eV narrower than the measured one, and we have no test on its other compounds."}, "notes": ["With divalent europium this gap depends on the code: VASP's is usually about 0.3 eV narrower than our DFT code's.", "HSE06's band edges were sought on its k-mesh, at points where the ground state's bands lie at or near their edges, and where its own levels pointed to a narrower gap. So a place that symmetry doesn't fix is usually taken from those bands, and is only rough.", "HSE06 with spin–orbit coupling isn't set up here for magnets.", "Coordinates of k are in the reciprocal axes of the conventional cell.", "The remaining notes are on the crystal's structure and ground state.", "r²SCAN can make the volume of a compound of divalent Eu 5% too small.", "r²SCAN puts europium's filled 4f states too high, so the real gap may be much wider than r²SCAN's.", "r²SCAN can choose the wrong magnetic order, or give one to a crystal that really has none."], "values": {"band_gap_eV": 3.71, "gap_type": "direct", "valence_top_at": "near k = (0, 0.18, 0)", "conduction_bottom_at": "near k = (0, 0.18, 0)", "least_direct_gap_eV": 3.71, "band_gap_with_spin_orbit_eV": null}, "structure": {"cell": {"a": 12.625, "b": 4.941, "c": 8.334}, "sites": [["N", "4c", 0.1224, 0.25, 0.0729], ["H", "4c", 0.0414, 0.25, 0.5211], ["H", "4c", 0.0946, 0.25, 0.9586], ["H", "4c", 0.2471, 0.25, 0.561], ["H", "4c", 0.3613, 0.25, 0.3971], ["H", "4c", 0.4201, 0.25, 0.8206], ["H", "8d", 0.05, 0.0503, 0.7317], ["H", "8d", 0.0907, 0.0858, 0.1283], ["H", "8d", 0.2272, 0.0502, 0.352], ["Eu", "4c", 0.3295, 0.25, 0.085], ["B", "4c", 0.0162, 0.25, 0.6626], ["B", "4c", 0.266, 0.25, 0.4168]], "relaxed_in": "r²SCAN", "starting_structure": "a guess, made by putting other elements into another crystal's structure, and relaxing or resizing it with learned potentials"}, "ground_state": {"method": "r²SCAN", "program": "our DFT code", "energy_above_hull_meV_per_atom": 0, "band_gap_eV": 1.58, "magnetic_order": "ferromagnetic"}, "notes_on_the_results": {"notes": ["Both edges belong to the majority spin.", "The valence bands are as high at the zone-boundary point k = (0.5, 0, 0), to within 0.01 eV.", "The remaining notes are on the crystal's structure and ground state.", "The crystal's relaxation began in space group P2_12_12_1 with 60 atoms in the primitive cell, and ended within 0.03 Å of the higher symmetry of space group Pnma."]}, "run_times": {"this_property": ["Our DFT code, HSE06 single point with band energies (60 atoms, 20 k-points, bands at 7 k-points, spin-polarised): 2.6 min on 16 vCPUs (Intel Xeon)."]}}